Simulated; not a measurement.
{"material": "C2/m Hf₂Te(001) on P4₂/mnm Ti₂N(110)", "family": "joints between two conductors", "design": {"substrate": "Ti2N", "film": "Hf2Te", "fit": 1}, "method": "One abrupt interface between two stoichiometric slabs in vacuum, at 0 K, with the film strained to the substrate. Indices are on the axes of each space group's standard setting. Each crystal was relaxed beforehand in r²SCAN+rVV10 in VASP. The learned potential PET-MAD ranked its faces and endings, and with D3 chose the arrangement, and but for magnetic metals and some other magnets set the film's thinning and inner displacements and each slab's far face, which DFT holds as they are. r²SCAN+rVV10 in our DFT code (PAW, 480 eV, dipole correction) relaxed up to 6 Å on each side of the interface, and the same atoms of each slab alone, for up to three pairs of endings. The values are those of the pair with the highest work of separation less the cost of its two cuts, which is the potential's less what the bare slabs gain in DFT.", "check_against_measurements": {"summary": "The works were compared with published values for 30 pairs. The 6 pairs of solid elements, whose values rest on estimated surface energies, were 0.27 J/m² off (root mean square), but the 24 of a metal on a carbide, nitride or boride, mostly measured as liquid drops and then raised by 28% (the median by which the solid metals' calculated surface energies exceed their liquids' measured surface tensions), were 1.3 J/m² too high on average, and their differences hardly beat predicting none (1.15 against 1.26 J/m²). The work functions of 41 faces, nearly all of elements, were 0.31 eV off, and 0.11 eV too low on average. Works between other compounds, and the distance, are unchecked. About a fifth of the library was added after this comparison: most of its magnets, ordered alloys and semimetals, every crystal of over 24 atoms, and those with Pr, Nd or a noble gas.", "properties": {"work of separation": {"bar": "missed, with an error in a change of 1.18 J/m², against a bar of 0.45 and 1.44 for predicting no change", "least_change_taken_as_resolved": "1.45 J/m²"}, "contact potential": {"bar": "missed, with an error in a change of 0.41 eV, against a bar of 0.30 and 0.82 for predicting no change", "least_change_taken_as_resolved": "0.45 eV"}}}, "warnings": ["Nothing tests how far the two crystals would react in time, or whether this interface could be grown. Other faces, endings or oxygen contents can give very different values."], "substrate": {"formula": "Ti2N", "space_group": "P4_2/mnm", "lattice_lengths_A": [4.933, 4.933, 3.024], "face": "(110)", "cells_in_the_ending": 1, "outer_planes_before_relaxing": "Ti, Ti at 0.7 Å, Ti₂N₂ at 2.1 Å", "on_the_relaxed_bare_face": "each element's outermost atom lies at a depth of 0.0 Å for Ti and 1.8 Å for N", "bare_work_function_eV": 3.4}, "film": {"formula": "Hf2Te", "space_group": "C2/m", "lattice_lengths_A": [15.157, 3.735, 10.036], "face": "(001)", "cells_in_the_ending": 1, "outer_planes_before_relaxing": "HfTe, Te at 0.7 Å, Hf at 2.2 Å, Hf at 2.6 Å", "on_the_relaxed_bare_face": "each element's outermost atom lies at a depth of 0.0 Å for Te and 0.4 Å for Hf", "note": "The lattice lengths are the unstrained crystal's, and the bare levels the strained film's.", "bare_work_function_eV": 3.47}, "fit": "3 cells of Hf₂Te(001) on 4 of Ti₂N(110), with [1-10] along [1-11], in 84.4 Å² and 168 atoms; the film is strained by +2.2% and −2.7% in the plane and −0.1% along its normal", "values": {"work_of_separation_J_per_m2": 2.32, "shortest_distance_across_A": 2.66, "contact_potential_eV": 0.07}, "standard_errors": {}, "definitions": {"work_of_separation_J_per_m2": "The energy to part the interface into two relaxed slabs, with the film still strained.", "shortest_distance_across_A": "The shortest distance between an atom of the substrate and one of the film.", "contact_potential_eV": "The film's work function less the substrate's, on the bare faces that join."}, "search": ["the learned potential PET-MAD, with D3's dispersion, relaxed 30 placings of 3 pairs of endings, and has a work of separation of 2.75 J/m² for this one", "Ti₂N ends, before relaxing and in one cell of its face, in Ti, Ti at 0.7 Å, Ti₂N₂ at 2.1 Å", "Hf₂Te ends, before relaxing and in one cell of its face, in HfTe, Te at 0.7 Å, Hf at 2.2 Å, Hf at 2.6 Å"], "other_endings": ["in the same DFT with Ti₂N ending in Ti, Ti₂N₂ at 1.4 Å, Ti at 2.8 Å, which ranks 0.14 J/m² behind: contact potential −0.21 eV and work of separation 2.10 J/m², with a bare work function of 3.68 eV for Ti₂N and Hf–N nearest across (its joined cell's furthest atom, of Hf, moved 0.97 Å)", "in the same DFT with Ti₂N ending in Ti₂N₂, Ti at 1.4 Å, Ti at 2.1 Å, which ranks 0.62 J/m² behind: contact potential +0.46 eV and work of separation 1.69 J/m², with a bare work function of 3.01 eV for Ti₂N and Hf–N nearest across (its joined cell's furthest atom, of Hf, moved 0.81 Å)"], "bonding": "shortest distance across 2.66 Å (Te–Ti, the film's atom first); contacts within 1.17 times their covalent radii and 0.7 Å of both atoms' shortest: Te–Ti 19.0 per nm² at 2.66–3.30 Å, Hf–Ti 9.5 per nm² at 2.82–3.23 Å", "structure": {"cell_A": [[3.024, 6.977, 0.0], [-9.071, 6.977, 0.0], [0.0, 0.0, 44.8]], "symbols": "Ti Ti N N Ti Ti Ti Ti N N Ti Ti Ti Ti N N Ti Ti Ti Ti N N Ti Ti Ti Ti N N Ti Ti Ti Ti N N Ti Ti Ti Ti N N Ti Ti Ti Ti N N Ti Ti Ti Ti N N Ti Ti Ti Ti N N Ti Ti Ti Ti N N Ti Ti Ti Ti N N Ti Ti Ti Ti N N Ti Ti Ti Ti N N Ti Ti Ti Ti N N Ti Ti Ti Ti N N Ti Ti Hf Te Te Hf Hf Hf Hf Hf Hf Te Te Hf Hf Te Te Hf Hf Hf Hf Hf Hf Te Te Hf Hf Te Te Hf Hf Hf Hf Hf Hf Te Te Hf Hf Te Te Hf Hf Hf Hf Hf Hf Te Te Hf Hf Te Te Hf Hf Hf Hf Hf Hf Te Te Hf Hf Te Te Hf Hf Hf Hf Hf Hf Te Te Hf", "substrate_atoms": 96, "positions_from_the_learned_potential_A": [[-4.54, 12.53, 6.78], [-4.54, 8.39, 6.78], [-6.05, 6.97, 6.56], [-4.54, 10.46, 6.76], [-6.05, 10.46, 8.03], [-6.05, 6.97, 8.72], [-4.54, 9.04, 10.13], [-4.54, 11.88, 10.14], [-6.05, 10.46, 10.11], [-4.54, 6.97, 10.14], [-6.05, 6.98, 11.53], [-6.05, 10.46, 12.18], [-4.54, 12.53, 13.6], [-4.54, 8.4, 13.6], [-6.05, 6.98, 13.6], [-4.54, 10.46, 13.6], [-6.05, 10.48, 14.99], [-6.05, 6.98, 15.66], [-4.53, 9.05, 16.98], [-4.56, 11.88, 17.09], [-6.05, 10.46, 17.06], [-4.53, 6.99, 17.14], [-6.07, 6.97, 18.48], [-6.05, 10.18, 19.09], [-4.54, 5.56, 6.78], [-1.51, 8.39, 6.78], [-3.03, 6.97, 6.56], [-1.51, 10.46, 6.76], [-3.02, 10.46, 8.03], [-3.02, 6.97, 8.72], [-1.51, 9.04, 10.13], [-4.54, 4.9, 10.14], [-3.02, 10.46, 10.11], [-1.51, 6.97, 10.14], [-3.02, 6.98, 11.53], [-3.02, 10.46, 12.18], [-4.54, 5.56, 13.6], [-1.51, 8.4, 13.6], [-3.02, 6.98, 13.6], [-4.54, 3.49, 13.6], [-3.03, 10.46, 14.98], [-3.01, 7.02, 15.67], [-1.5, 9.1, 17.13], [-4.54, 4.94, 16.9], [-3.02, 10.49, 16.99], [-1.53, 7.01, 17.16], [-3.03, 7.02, 18.52], [-3.08, 10.57, 19.0], [1.51, 5.56, 6.78], [-7.56, 8.39, 6.78], [-6.05, 13.95, 6.56], [-7.56, 10.46, 6.76], [-0.0, 3.49, 8.03], [-6.05, 13.95, 8.72], [-7.56, 9.04, 10.13], [1.51, 4.9, 10.14], [-0.0, 3.49, 10.11], [-7.56, 6.97, 10.14], [0.0, 0.0, 11.53], [0.0, 3.49, 12.18], [1.51, 5.56, 13.6], [-7.56, 8.4, 13.6], [0.0, 0.0, 13.6], [1.51, 3.49, 13.6], [0.0, 3.48, 14.98], [3.01, 6.96, 15.67], [-7.55, 9.05, 16.95], [1.51, 4.89, 17.03], [0.01, 3.48, 17.03], [-7.56, 6.98, 17.12], [-0.01, 0.05, 18.45], [0.12, 3.3, 19.06], [-1.51, 5.56, 6.78], [-1.51, 1.41, 6.78], [-0.0, 6.97, 6.56], [-1.51, 3.48, 6.76], [-3.02, 3.49, 8.03], [-0.0, 6.97, 8.72], [-1.51, 2.07, 10.13], [-1.51, 4.9, 10.14], [-3.02, 3.49, 10.11], [1.51, 6.97, 10.14], [0.0, 6.98, 11.53], [-3.02, 3.49, 12.18], [-1.51, 5.56, 13.6], [-1.51, 1.42, 13.6], [0.0, 6.98, 13.6], [-1.51, 3.49, 13.6], [-3.02, 3.47, 14.99], [-0.01, 7.01, 15.69], [-1.52, 2.08, 17.07], [-1.47, 4.93, 16.98], [-3.02, 3.52, 17.02], [1.49, 6.97, 17.14], [-0.02, 6.9, 18.5], [-2.95, 4.04, 18.94], [-2.47, 2.29, 37.86], [0.79, 6.47, 38.24], [0.34, 2.81, 37.61], [-1.13, 7.11, 35.99], [1.86, 7.85, 35.59], [-1.21, 3.91, 35.28], [0.29, 5.86, 33.66], [0.25, 8.89, 33.32], [0.22, 2.61, 32.94], [-1.25, 6.95, 31.41], [-1.68, 3.31, 30.78], [1.53, 7.42, 30.73], [-2.43, 2.31, 28.18], [0.78, 6.41, 28.13], [0.34, 2.78, 27.5], [-1.13, 7.12, 25.97], [1.86, 7.82, 25.59], [-1.21, 3.87, 25.25], [0.29, 5.8, 23.62], [0.24, 8.8, 23.38], [0.32, 2.63, 23.04], [-1.26, 6.74, 21.16], [-1.64, 3.31, 21.12], [1.59, 7.47, 20.93], [-5.5, 4.62, 37.86], [-2.23, 8.8, 38.24], [-2.68, 5.14, 37.61], [-4.16, 9.43, 35.99], [-1.17, 10.17, 35.59], [-4.24, 6.24, 35.28], [-2.73, 8.19, 33.66], [-2.78, 11.22, 33.32], [-2.81, 4.93, 32.94], [-4.27, 9.28, 31.41], [-4.71, 5.64, 30.78], [-1.5, 9.74, 30.73], [-5.46, 4.63, 28.18], [-2.25, 8.74, 28.13], [-2.68, 5.1, 27.5], [-4.15, 9.44, 25.97], [-1.16, 10.14, 25.59], [-4.23, 6.19, 25.25], [-2.72, 8.15, 23.57], [-2.79, 11.21, 23.28], [-2.85, 4.98, 23.02], [-4.23, 9.35, 21.28], [-4.72, 5.54, 20.61], [-1.35, 9.53, 20.9], [-8.52, 6.95, 37.86], [-5.25, 11.12, 38.24], [-5.7, 7.46, 37.61], [1.89, 4.78, 35.99], [-4.19, 12.5, 35.59], [-7.26, 8.56, 35.28], [-5.75, 10.51, 33.66], [-5.8, 13.54, 33.32], [-5.83, 7.26, 32.94], [1.77, 4.63, 31.41], [-7.73, 7.97, 30.78], [-4.52, 12.07, 30.73], [-8.48, 6.96, 28.18], [-5.27, 11.06, 28.13], [-5.7, 7.43, 27.5], [1.89, 4.79, 25.97], [-4.18, 12.47, 25.59], [-7.25, 8.52, 25.25], [-5.73, 10.49, 23.62], [-5.77, 13.53, 23.31], [-5.8, 7.29, 22.91], [1.74, 4.62, 21.3], [-7.66, 8.15, 20.61], [-4.62, 12.27, 20.74]], "relaxed_positions_A": [[-4.54, 12.53, 6.78], [-4.54, 8.39, 6.78], [-6.05, 6.97, 6.56], [-4.54, 10.46, 6.76], [-6.05, 10.46, 8.03], [-6.05, 6.97, 8.72], [-4.54, 9.04, 10.13], [-4.54, 11.88, 10.14], [-6.05, 10.46, 10.11], [-4.54, 6.97, 10.14], [-6.05, 6.98, 11.53], [-6.05, 10.46, 12.18], [-4.54, 12.53, 13.6], [-4.54, 8.4, 13.6], [-6.05, 6.98, 13.6], [-4.54, 10.46, 13.6], [-6.05, 10.47, 15.01], [-6.05, 6.98, 15.67], [-4.53, 9.05, 17.02], [-4.56, 11.88, 17.1], [-6.05, 10.45, 17.06], [-4.52, 6.98, 17.12], [-6.04, 6.94, 18.49], [-6.08, 10.32, 19.11], [-4.54, 5.56, 6.78], [-1.51, 8.39, 6.78], [-3.03, 6.97, 6.56], [-1.51, 10.46, 6.76], [-3.02, 10.46, 8.03], [-3.02, 6.97, 8.72], [-1.51, 9.04, 10.13], [-4.54, 4.9, 10.14], [-3.02, 10.46, 10.11], [-1.51, 6.97, 10.14], [-3.02, 6.98, 11.53], [-3.02, 10.46, 12.18], [-4.54, 5.56, 13.6], [-1.51, 8.4, 13.6], [-3.02, 6.98, 13.6], [-4.54, 3.49, 13.6], [-3.02, 10.45, 14.99], [-3.01, 7.02, 15.67], [-1.51, 9.08, 17.13], [-4.56, 4.92, 16.93], [-3.03, 10.47, 17.01], [-1.53, 7.0, 17.16], [-3.03, 6.97, 18.5], [-3.07, 10.58, 19.03], [1.51, 5.56, 6.78], [-7.56, 8.39, 6.78], [-6.05, 13.95, 6.56], [-7.56, 10.46, 6.76], [0.0, 3.49, 8.03], [-6.05, 13.95, 8.72], [-7.56, 9.04, 10.13], [1.51, 4.9, 10.14], [-0.0, 3.49, 10.11], [-7.56, 6.97, 10.14], [0.0, 0.0, 11.53], [0.0, 3.49, 12.18], [1.51, 5.56, 13.6], [-7.56, 8.4, 13.6], [0.0, 0.0, 13.6], [1.51, 3.49, 13.6], [0.0, 3.46, 15.0], [3.02, 6.97, 15.68], [-7.54, 9.04, 17.02], [1.51, 4.87, 17.03], [0.0, 3.48, 17.04], [-7.55, 6.98, 17.13], [-0.01, -0.03, 18.49], [0.11, 3.4, 19.07], [-1.51, 5.56, 6.78], [-1.51, 1.41, 6.78], [-0.0, 6.97, 6.56], [-1.51, 3.48, 6.76], [-3.02, 3.49, 8.03], [-0.0, 6.97, 8.72], [-1.51, 2.07, 10.13], [-1.51, 4.9, 10.14], [-3.02, 3.49, 10.11], [1.51, 6.97, 10.14], [0.0, 6.98, 11.53], [-3.02, 3.49, 12.18], [-1.51, 5.56, 13.6], [-1.51, 1.42, 13.6], [0.0, 6.98, 13.6], [-1.51, 3.49, 13.6], [-3.02, 3.45, 15.0], [-0.01, 7.01, 15.69], [-1.5, 2.06, 17.13], [-1.5, 4.91, 17.0], [-3.01, 3.49, 17.03], [1.48, 6.94, 17.15], [-0.02, 6.89, 18.53], [-2.98, 3.98, 18.97], [-2.48, 2.35, 37.95], [0.79, 6.52, 38.34], [0.34, 2.87, 37.71], [-1.13, 7.16, 36.09], [1.86, 7.9, 35.69], [-1.21, 3.97, 35.38], [0.29, 5.92, 33.76], [0.25, 8.94, 33.41], [0.22, 2.66, 33.04], [-1.25, 7.0, 31.51], [-1.68, 3.37, 30.88], [1.52, 7.47, 30.82], [-2.44, 2.36, 28.28], [0.77, 6.47, 28.23], [0.34, 2.83, 27.6], [-1.13, 7.17, 26.06], [1.86, 7.87, 25.69], [-1.21, 3.92, 25.35], [0.33, 5.88, 23.7], [0.26, 8.86, 23.45], [0.31, 2.69, 23.09], [-1.24, 6.85, 21.27], [-1.63, 3.43, 21.2], [1.59, 7.6, 20.95], [-5.5, 4.67, 37.95], [-2.23, 8.85, 38.34], [-2.68, 5.19, 37.71], [-4.16, 9.49, 36.09], [-1.17, 10.23, 35.69], [-4.24, 6.29, 35.38], [-2.73, 8.24, 33.76], [-2.78, 11.27, 33.41], [-2.81, 4.99, 33.04], [-4.27, 9.33, 31.51], [-4.71, 5.69, 30.88], [-1.5, 9.8, 30.82], [-5.46, 4.69, 28.28], [-2.25, 8.79, 28.23], [-2.68, 5.16, 27.6], [-4.15, 9.5, 26.06], [-1.16, 10.2, 25.69], [-4.23, 6.25, 25.35], [-2.7, 8.24, 23.67], [-2.76, 11.3, 23.36], [-2.82, 5.07, 23.12], [-4.22, 9.42, 21.38], [-4.69, 5.58, 20.67], [-1.34, 9.62, 21.04], [-8.52, 7.0, 37.95], [-5.25, 11.18, 38.34], [-5.71, 7.52, 37.71], [1.89, 4.84, 36.09], [-4.19, 12.55, 35.69], [-7.26, 8.62, 35.38], [-5.75, 10.57, 33.76], [-5.8, 13.6, 33.41], [-5.83, 7.31, 33.04], [1.77, 4.68, 31.51], [-7.73, 8.02, 30.88], [-4.52, 12.12, 30.82], [-8.48, 7.01, 28.28], [-5.27, 11.12, 28.23], [-5.71, 7.48, 27.6], [1.89, 4.85, 26.06], [-4.19, 12.52, 25.69], [-7.25, 8.57, 25.35], [-5.71, 10.6, 23.7], [-5.74, 13.62, 23.36], [-5.79, 7.35, 22.98], [1.77, 4.74, 21.36], [-7.63, 8.2, 20.6], [-4.58, 12.31, 20.82]], "largest_force_eV_per_A": 0.058}, "run_times": ["structure search with the learned potential PET-MAD and D3 (168 atoms): 295 s on 16 vCPUs (AMD EPYC).", "r²SCAN+rVV10 relaxation of a slab in our DFT code, 7 runs (72 to 168 atoms): 86 to 817 s each on 16 vCPUs (AMD EPYC, Intel Xeon).", "r²SCAN+rVV10 single point of a slab in our DFT code, 3 runs (168 atoms): 323 to 632 s each on 60 vCPUs (AMD EPYC, Intel Xeon).", "r²SCAN+rVV10 single point of a slab in our DFT code, 4 runs (72 to 96 atoms): 104 to 210 s each on 16 vCPUs (AMD EPYC)."]}